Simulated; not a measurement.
{"formula": "RbNpS2", "space_group": "R-3m", "property": "electric field gradients and quadrupole couplings", "method": {"name": "r²SCAN+rVV10", "program": "dft", "known_error": "In our tests on 74 crystals, none a known magnet or with a U, 83 quadrupole couplings lay typically 10% from the measured ones, but small ones can be far off, and in four salts with nearly degenerate d orbitals Fe's Mössbauer splittings were mostly 1.6 to 3 times too large."}, "notes": ["The gradients are for atoms at rest. Vzz is the tensor's principal value of largest size. A coupling is the size of eQVzz/h, for the isotope's tabulated quadrupole moment Q (Stone, IAEA, INDC(NDS)-0833, 2021).", "Spin–orbit coupling is left out, which can move the gradients at and beside Np. In our tests it moved some heavy elements' by next to nothing, and Bi's in Bi₂Se₃ by over half.", "The gradients are those of the magnetic state, whose order, uneven filling of the orbitals or slight distortion can give a site a gradient or an asymmetry that the structure's symmetry forbids. Where it makes a site's atoms differ, the largest is given. An NQR line leaves out the hyperfine field of that order, which would split it.", "The remaining notes are on the crystal's structure and ground state.", "A partly filled 5f shell has several states in r²SCAN, and a calculation can end in one that is up to 0.1 eV per atom above the lowest, with another gap and another ranking of the magnetic orders.", "The ground state's moments on neptunium are the spins alone, without the orbital moments that spin–orbit coupling brings. The real moments on neptunium, and their order, may be quite different, or they may vanish.", "r²SCAN puts the filled 5f levels of neptunium too high and the empty ones too low, so the real gap may be much wider than r²SCAN's.", "The ground state's two gaps alone don't show whether spin–orbit coupling has inverted the bands.", "With spin–orbit coupling a gap in r²SCAN+rVV10 is usually too narrow, unless the bands are inverted, so it needn't be nearer the real one than the gap without.", "r²SCAN+rVV10 can choose the wrong magnetic order, or give one to a crystal that really has none."], "caution": "The crystal's structure or ground state is in some doubt; see the notes after the results.", "values": {"sites": {"Rb": {"Vzz_1e21_V_per_m2": -5.66, "asymmetry": 0.03, "Vzz_axis": "along c", "isotope": "87Rb", "quadrupole_coupling_size_MHz": 18.3, "highest_NQR_line_MHz": 9.14}, "Np": {"Vzz_1e21_V_per_m2": null}, "S": {"Vzz_1e21_V_per_m2": -0.186, "asymmetry": 0.05, "isotope": "33S", "quadrupole_coupling_size_MHz": 0.311, "highest_NQR_line_MHz": 0.156}}}, "structure": {"cell": {"a": 4.167, "c": 22.872}, "sites": [["Rb", "3a", 0, 0, 0], ["Np", "3b", 0, 0, 0.5], ["S", "6c", 0, 0, 0.2327]], "relaxed_in": "r²SCAN+rVV10", "starting_structure": "a calculated one from the Alexandria database"}, "ground_state": {"method": "r²SCAN+rVV10", "program": "dft", "energy_above_hull_meV_per_atom": 0, "magnetic_order": "ferromagnetic", "kind_of_order_is_decided_in_this_method": false}, "notes_on_the_results": {"notes": ["In 10²¹ V/m², Vzz comes out as +13.9 (asymmetry 0.45) at Np. That isn't given as a value, since the f shell may be partly filled, and this calculation can't be relied on for which of its orbitals are filled.", "The remaining notes are on the crystal's structure and ground state.", "The magnetic order is undecided, since the lowest states are too close to rank with confidence.", "The gap depends on the order: in r²SCAN+rVV10 and on the same k-points, another state, with opposed spins and no net moment, has a gap that is 0.19 eV wider."]}, "run_times": {"this_property": ["r²SCAN+rVV10 single point with electric field gradients (4 atoms, 324 k-points, spin-polarised): 83 s on 4 vCPUs (AMD EPYC)."]}}